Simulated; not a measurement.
{"formula": "Ca2Cu2Al", "space_group": "C2/c", "property": "Bader charges", "method": {"name": "r²SCAN, with Bader's analysis of the density", "program": "our DFT code", "known_error": "In our tests on over 100 crystals, our DFT code's and VASP's mean charges of an element differed by 0.01 e in the median, and by about 0.3 e at most, in perchlorates, where our DFT code's match a calculation with all the electrons."}, "notes": ["A Bader charge is not an oxidation state: in a salt it's usually smaller, and in an alloy it also counts how the atoms share the space.", "Our own script averages the atoms' charges, and gives any maximum of the density on a bond between two like atoms of a non-metal or metalloid to those atoms.", "Electrons between the atoms, as in an electride, count as an atom's unless the density has a maximum there."], "caution": "The crystal's structure or ground state is in some doubt; see the notes after the results.", "structure": {"cell": {"a": 9.628, "b": 5.681, "c": 7.881, "beta": 102.23}, "sites": [["Ca", "8f", 0.1511, 0.1306, 0.1516], ["Cu", "8f", 0.1295, 0.3668, 0.5006], ["Al", "4e", 0, 0.6232, 0.25]], "relaxed_in": "r²SCAN", "starting_structure": "a calculated one from the Alexandria database"}, "values": {"mean_charges_e": {"Ca": 1.32, "Cu": -1.33, "Al": 0.02}, "mean_basin_volumes_Å3": {"Ca": 15.0, "Cu": 25.9, "Al": 23.5}}, "ground_state": {"method": "r²SCAN", "program": "our DFT code", "energy_above_hull_meV_per_atom": 8, "magnetic_order": "none"}, "notes_on_the_results": {"notes": ["The remaining notes are on the crystal's structure and ground state.", "Another structure of this formula, one built by analogy with a form of Ca₂Cu₂Ga, in space group Immm, lies 8 meV per atom below the crystal."]}, "run_times": {"this_property": ["Our DFT code, r²SCAN single point with Bader charges (10 atoms, 405 k-points): 13 s on 16 vCPUs (AMD EPYC)."]}}